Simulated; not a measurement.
{"formula": "Y2FeCoSi2", "space_group": "P-4m2", "property": "magnetic ground state among collinear orders", "method": {"name": "r²SCAN", "program": "dft", "known_error": "On metals of V to Ni other than oxides and halides in our tests, it told rightly whether a magnet has a net moment or is an antiferromagnet in 82 of 96, made strong magnets' net moments 14% too large on average, and gave moments to 13 of 22 that have no magnetic order. Its competing phases and elements may have used any of our builds. Put on one zero, their energies agreed within 0.13 meV per atom in nine of ten, but about one magnetic run in fifty ended in another state."}, "notes": ["The moments are spins alone, and a site's is that within a sphere whose radius is about 0.4 of its atom's shortest bond.", "Moments that are too large can reverse the polarisation's sign, as they do in iron.", "r²SCAN puts the magnetic metals Cr, Fe and Co too low in energy beside many of their compounds, so one that has been made can seem unstable, most of all where that element is among its competing phases.", "In our tests r²SCAN made most magnetic metals' net moments too large, a few by over half. A weak moment can be several times too large, and even a large one may not be real."], "caution": "Some of these results are doubtful; see the notes after them.", "structure": {"cell": {"a": 4.023, "c": 6.545}, "sites": [["Y", "2g", 0, 0.5, 0.3194], ["Fe", "1a", 0, 0, 0], ["Co", "1b", 0.5, 0.5, 0], ["Si", "2g", 0, 0.5, 0.8163]], "relaxed_in": "r²SCAN", "starting_structure": "a calculated one from the Open Quantum Materials Database"}, "values": {"magnetic_order": "ferrimagnetic", "kind_of_order_is_decided_in_this_method": true, "net_moment_μB_per_formula_unit": 0.31, "magnetisation_T": 0.034, "site_moments_μB": {"Fe": 1.32, "Co": -1.01}, "spin_polarisation_at_fermi_level_percent": -23, "list_of_orders": [{"order": "the ground state's order (spins opposed in all of the Co–Fe pairs at 2.84 Å, none of the Fe–Fe pairs at 4.02 Å and none at 6.55 Å)", "energy_meV_per_magnetic_atom": 0}, {"order": "spins opposed in all of the Co–Fe pairs at 2.84 Å, none of the Fe–Fe pairs at 4.02 Å and all at 6.55 Å", "energy_meV_per_magnetic_atom": 13.1}, {"order": "spins opposed in all of the Fe–Fe pairs at 4.02 Å and all at 6.55 Å (0.9 μB on Fe and no moment on Co)", "energy_meV_per_magnetic_atom": 42}]}, "ground_state": {"method": "r²SCAN", "program": "dft", "energy_above_hull_meV_per_atom": 44}, "notes_on_the_results": {"notes": ["By their coarse meshes of k-points, the list's energies can be several meV off.", "The polarisation is averaged over about 0.1 eV, and is negative since it favours the minority spin.", "Spins are opposed in all of the Co–Fe pairs at 2.84 Å and in none of the Co–Co pairs at 4.02 Å.", "This is the lowest state found from 15 collinear starts. The list's distances and energies, per Fe or Co atom, are from rougher runs with fewer k-points, on the structure relaxed from parallel spins. Some spins of a parallel start turned over by themselves, so there is no relaxed parallel state to compare with. The list leaves out further states, from +45 up."]}}